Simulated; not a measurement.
{"formula": "HfN", "space_group": "Fm-3m", "property": "dilute substitutional solute", "of": {"solute": "Ti", "on_the_site_of": "Hf"}, "method": {"name": "r²SCAN supercell, relaxed in a fixed cell and corrected for its strain", "program": "dft", "known_error": "In pure non-magnetic metals, plain r²SCAN missed 22 measured heats of solution by 0.13 eV on average and up to 0.5, 32 changes of volume by 0.6 Å³ and up to 3.8, with transition metals' the worst, and 18 bindings with a vacancy by 0.07 eV and up to 0.2, and all three heats at saturation were 0.3 to 0.7 eV too high; no compound was checked."}, "notes": ["One atom of Ti took the place of one of Hf in a supercell of 54 atoms that repeats every 9.6 Å, and the atoms were relaxed in the fixed cell.", "No site between the atoms was calculated. Each relaxation kept its starting symmetry, so a lower form with less would have been missed. Zero-point motion and the entropy of vibrations are left out.", "The values leave out spin–orbit coupling.", "The remaining notes are on the crystal's structure and ground state.", "A real form can lie above another if it is made at high pressure or temperature. DFT can also misrank two forms, as r²SCAN puts rutile above anatase, and hcp Co above bcc."], "caution": "The crystal's structure or ground state is in some doubt; see the notes after the results.", "values": {"replaces": "Hf", "heat_of_solution_from_its_element_eV": -1.2, "chemical_potential_of_the_replaced_atom_for_that_heat_from_its_element_eV": -1.16, "heat_of_solution_at_saturation_eV": 0.08, "change_of_volume_Å3_per_solute_atom": -3.2, "strongest_binding_with_a_neighbouring_vacancy_that_is_not_rare_at_that_chemical_potential_eV": -0.15, "that_vacancy_is_of": "Hf"}, "structure": {"cell": {"a": 4.525}, "sites": [["Hf", "4a", 0, 0, 0], ["N", "4b", 0.5, 0.5, 0.5]], "relaxed_in": "r²SCAN", "starting_structure": "a measured one from the Crystallography Open Database"}, "ground_state": {"method": "r²SCAN", "program": "dft", "energy_above_hull_meV_per_atom": 39, "magnetic_order": "none"}, "notes_on_the_results": {"notes": ["Its heat of solution on Hf is −1.20 eV, counted from ω-Ti (space group P6/mmm, lower in r²SCAN than its usual form), so dissolving it gives off heat. That is for the growth of the host that favours the solute most, with a chemical potential, counted from the element at 0 K, of −1.16 eV for Hf, in equilibrium with solid Hf₁₁N₁₂ from OQMD. At saturation the heat on Hf is 0.08 eV, with chemical potentials, counted from the elements at 0 K, of −0.97 eV for Ti and −0.84 eV for Hf, in equilibrium with solid TiN from the Materials Project. The higher that is, the less dissolves there. The other elements' sites weren't calculated, and may be cheaper.", "Relaxing moves the nearest atoms: 6 N by 0.01 Å inwards on average. By the cell's stress and the host's bulk modulus, each atom of Ti would shrink the crystal by 3.2 Å³, or 27% of a mean atom's volume. The Ti has next to no moment.", "Its binding energy with a vacancy of Hf at 3.20 Å is −0.15 eV, so they repel. There the Ti, which is on Hf, moves 0.09 Å towards the empty site. With other neighbours it is 0.04 eV for N at 2.26 Å. Each is counted from the solute and the vacancy in cells of their own, with every cell corrected for its strain. A lone vacancy takes 0.09 eV on Hf and 0.76 eV on N, in the growth for which the heat of solution is given. A kind that takes over 0.3 eV more than the cheapest is rare, and its binding doesn't count.", "The remaining notes are on the crystal's structure and ground state.", "The crystal lies 39 meV per atom above another structure of this formula, one from OQMD in space group P6_3/mmc."]}, "run_times": {"this_property": ["Choice of a supercell: 3 s on 16 vCPUs (AMD EPYC).", "r²SCAN single point, 3 runs (2 atoms, 18×18×18 k-mesh): 5 to 7 s each on 4 vCPUs (AMD EPYC), summing to 17 s.", "r²SCAN single point, 8 runs: from 25 s (54 atoms, 3×3×3 k-mesh, spin-polarised) to 3.0 min (53 atoms, 6×6×6 k-mesh) on 16 vCPUs, summing to 9.7 min.", "r²SCAN relaxation in a fixed cell, 10 runs (3×3×3 k-mesh): from 15 s (54 atoms, 4 steps) to 59 s (53 atoms, 6 steps) on 16 vCPUs (AMD EPYC), summing to 5.2 min.", "Together these used 4.0 vCPU-hours.", "Its runs, timed or not, include those on the perfect crystal, but not any shared ones behind its elements' energies and its competing phases."]}}